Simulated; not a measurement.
{"formula": "Ca3LaAu2", "space_group": "Pmc2_1", "property": "orbital make-up of the electronic states", "method": {"name": "r²SCAN, with Löwdin's projections of the states", "program": "our DFT code", "known_error": "In our tests on 61 crystals, our DFT code and VASP agreed within 0.05 eV on a centre and 1 point on a share nine times in ten, but another choice of orbitals often changes a share by 10 to 60% of itself, and typically moves a centre by 0.1 eV, or by 0.3 for an early metal's d and 0.7 for a metal's p."}, "notes": ["Our DFT code projects the states on free atoms' orbitals, made orthogonal by Löwdin's method, and our own script averages over energy, so counts and shares are approximate.", "A shell's centre is the mean energy of the middle 80% of its filled states, over all its element's atoms, and its marks are the means around their 10% and 90% points. Its count includes its share of the bonds, so a formally empty shell has one too.", "Energies are from the Fermi level, and states are counted down to −12 eV, or −17 for La 5d. A shell may have gaps between its marks, so its centre is a mean and needn't be a level. Weight in a distant band can pull a mark far out, and the centre too.", "Densities of states are of both spins, and are converged to about 5%, except beside narrow peaks and in dips. Those at the Fermi level are averaged over about 0.1 eV, so beside a steep edge they take in its tail.", "The rest of the states lies in shells that aren't named, such as most elements' outer s, or in no orbital, as between the atoms. Most metals' empty p shells aren't projected on, so their neighbours' counts and shares take in part of that weight.", "The empty d shell of Ca is projected on for the shares, and not for the counts.", "The d shells of Ca and La are wide enough to take in part of the neighbours' states, so their weight in the filled states and at the Fermi level can be too high.", "The f shell of La is empty in the free atom, so its count is mixed in from other states, and its weight in the filled states and at the Fermi level depends much on the projection.", "These states are calculated without spin–orbit coupling, which would split Au 5d."], "values": {"filled_shells": {"La 5d": {"electrons_per_atom": 2.5, "centre_eV": -1.67, "lower_mark_eV": -5.1, "upper_mark_eV": -0.2}, "La 4f": {"electrons_per_atom": 0.1, "centre_eV": -2.06, "lower_mark_eV": -5.1, "upper_mark_eV": -0.2}, "Au 5d": {"electrons_per_atom": 9.7, "centre_eV": -4.98, "lower_mark_eV": -5.3, "upper_mark_eV": -4.7}}, "states_at_the_fermi_level_per_eV_per_atom": 0.63, "mean_states_per_eV_per_atom_in_ranges_from_the_fermi_level": {"−1.5 to 0 eV": 0.55, "−0.3 to 0 eV": 0.59, "0 to 0.3 eV": 1.0, "0 to 1.5 eV": 1.23}, "shares_at_the_fermi_level_percent": {"La 5d": 33, "Ca 3d": 32, "La 4f": 4, "Au 5d": 2, "the rest": 29}, "states_at_the_fermi_level_per_eV_per_atom_of_its_element": {"Ca 3d": 0.41, "La 5d": 1.24, "La 4f": 0.13, "Au 5d": 0.039}}, "structure": {"cell": {"a": 4.131, "b": 10.87, "c": 8.085}, "sites": [["Ca", "2a", 0, 0.0647, 0], ["Ca", "2a", 0, 0.2867, 0.3144], ["Ca", "2b", 0.5, 0.1929, 0.6588], ["La", "2b", 0.5, 0.4469, 0.9715], ["Au", "2a", 0, 0.4047, 0.686], ["Au", "2b", 0.5, 0.0818, 0.2944]], "relaxed_in": "r²SCAN", "starting_structure": "a calculated one from the Alexandria database"}, "ground_state": {"method": "r²SCAN", "program": "our DFT code", "energy_above_hull_meV_per_atom": 27, "magnetic_order": "none"}, "notes_on_the_results": {"notes": ["Within 1.5 eV of the Fermi level the density of states, per eV and atom and averaged over about 0.1 eV, is highest (2.47) at the upper end of that range. Within 1.5 eV of the Fermi level it is lowest (0.38) at −0.80 eV."]}, "run_times": {"this_property": ["Our DFT code, r²SCAN single point with density of states, 2 runs (12 atoms, 180 k-points, 768-point k-mesh for the density of states): 81 to 99 s each on 16 vCPUs (AMD EPYC).", "Of these, the runs added for the analysis of the shells (methods run: r²SCAN) used 26 vCPU-minutes.", "Of these, the runs added for the analysis of the Fermi level (methods run: r²SCAN) used 22 vCPU-minutes.", "A calculation may also rest on runs that weren't added for it."]}}